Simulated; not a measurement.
{"formula": "RuCuAl", "space_group": "Cmmm", "property": "plasma frequency and Fermi velocity", "method": {"name": "r²SCAN", "program": "The DFT code and BoltzTraP2 26.3.1", "known_error": "In our tests on 28 metals, its plasma frequencies missed the measured ones by 13% in the median and were mostly too high, most of all in the magnets Fe and FeSn, at 1.7 and 2.6 times the measured."}, "notes": ["BoltzTraP2 interpolated the bands from 432 irreducible k-points. The sums over the Fermi surface are at 300 K, without spin–orbit coupling. The plasma frequency is Drude's, unscreened. All electrons are taken to have one mean free path λ, which isn't calculated. Correlations that make electrons heavier are left out."], "values": {"plasma_frequency_eV": 4.51, "rms_fermi_velocity_1e5_m_per_s": 4.89, "resistivity_times_mean_free_path_1e-16_ohm_m2": 13.2, "lowest_plasma_frequency_eV": 3.23, "highest_plasma_frequency_eV": 5.85, "resistivity_times_mean_free_path_along_best_axis_1e-16_ohm_m2": 9.4, "resistivity_times_mean_free_path_along_worst_axis_1e-16_ohm_m2": 20.2}, "structure": {"cell": {"a": 4, "b": 12.469, "c": 3.089}, "sites": [["Ru", "4i", 0, 0.3401, 0], ["Cu", "2a", 0, 0, 0], ["Cu", "2c", 0.5, 0, 0.5], ["Al", "4j", 0, 0.1707, 0.5]], "relaxed_in": "r²SCAN", "starting_structure": "a calculated one from the Alexandria database"}, "ground_state": {"method": "r²SCAN", "program": "dft", "energy_above_hull_meV_per_atom": 90, "magnetic_order": "none"}, "notes_on_the_results": {"notes": ["The plasma frequency is 5.85 eV along a, 4.05 along c and 3.23 along b, with a root mean square of 4.51. On their own k-mesh, these sums have 0.42 states per eV and atom at the Fermi level.", "The resistivity times λ is 9.40 × 10⁻¹⁶ Ω m² along a, 13.9 along c and 20.2 along b, with a harmonic mean of 13.2."]}, "run_times": {"this_property": ["r²SCAN single point with band energies, 2 runs (6 atoms, 560 k-points): 15 s (bands at 320 k-points) and 30 s (bands at 170 k-points) on 4 vCPUs (Intel Xeon).", "r²SCAN single point with band energies (6 atoms, 560 k-points, bands at 432 k-points): 7 s on 16 vCPUs (AMD EPYC).", "BoltzTraP2, band interpolation and Boltzmann transport, 2 runs (6 atoms, 5 bands): 6 s (170 irreducible k-points) and 8 s (432 irreducible k-points) on 4 vCPUs (Intel Xeon).", "Together these used 5.8 vCPU-minutes."]}}